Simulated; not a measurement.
{"formula": "Ca2Ir3AlSi4", "space_group": "P-4m2", "property": "plasma frequency and Fermi velocity", "method": {"name": "r²SCAN", "program": "The DFT code and BoltzTraP2 26.3.1", "known_error": "In our tests on 28 metals, its plasma frequencies missed the measured ones by 13% in the median and were mostly too high, most of all in the magnets Fe and FeSn, at 1.7 and 2.6 times the measured."}, "notes": ["BoltzTraP2 interpolated the bands from 315 irreducible k-points. The sums over the Fermi surface are at 300 K, without spin–orbit coupling. The plasma frequency is Drude's, unscreened. All electrons are taken to have one mean free path λ, which isn't calculated. Correlations that make electrons heavier are left out."], "structure": {"cell": {"a": 4.032, "c": 10.437}, "sites": [["Ca", "2g", 0, 0.5, 0.2537], ["Ir", "1a", 0, 0, 0], ["Ir", "2g", 0, 0.5, 0.6248], ["Al", "1b", 0.5, 0.5, 0], ["Si", "1c", 0.5, 0.5, 0.5], ["Si", "1d", 0, 0, 0.5], ["Si", "2g", 0, 0.5, 0.8575]], "relaxed_in": "r²SCAN", "starting_structure": "a calculated one from the Alexandria database"}, "values": {"plasma_frequency_eV": 4.49, "rms_fermi_velocity_1e5_m_per_s": 5.12, "resistivity_times_mean_free_path_1e-16_ohm_m2": 13.2, "lowest_plasma_frequency_eV": 2.83, "highest_plasma_frequency_eV": 5.13, "resistivity_times_mean_free_path_along_best_axis_1e-16_ohm_m2": 10.2, "resistivity_times_mean_free_path_along_worst_axis_1e-16_ohm_m2": 32.7}, "ground_state": {"method": "r²SCAN", "program": "dft", "energy_above_hull_meV_per_atom": 79, "magnetic_order": "none"}, "notes_on_the_results": {"notes": ["The plasma frequency is 5.13 eV in the ab plane and 2.83 along c, with a root mean square of 4.49. On their own k-mesh, these sums have 0.50 states per eV and atom at the Fermi level.", "The resistivity times λ is 10.2 × 10⁻¹⁶ Ω m² in the ab plane and 32.7 along c, with a harmonic mean of 13.2."]}, "run_times": {"this_property": ["r²SCAN single point with band energies (10 atoms, 256 k-points, bands at 56 k-points): 23 s on 4 vCPUs (AMD EPYC).", "r²SCAN single point with band energies, 4 runs (10 atoms, 256 k-points): from 11 s to 16 s (both of those: bands at 320 k-points) on 16 vCPUs (AMD EPYC), summing to 55 s.", "BoltzTraP2, band interpolation and Boltzmann transport, 3 runs (10 atoms, 7 bands): from 4 s (56 irreducible k-points) to 6 s (315 irreducible k-points) on 4 vCPUs (AMD EPYC), summing to 15 s.", "Together these used 17 vCPU-minutes."]}}